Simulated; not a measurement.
{"formula": "CsCaF3", "space_group": "Pm-3m", "property": "point defect", "of": {"defect": "S on F's site"}, "method": {"name": "DD-RSH-CAM supercell at one k-point, with the atoms held where r²SCAN left them after a search in PBEsol, and corrected for its size", "program": "VASP 6.6.1, with our DFT code for the band gap and the permittivities, and pydefect 0.10.1 for the correction", "known_error": "Four deep acceptors' levels were 0.4 to 1.2 eV deeper than measured."}, "notes": ["In our tests on seven alkali halides, DD-RSH-CAM's gap was within 0.45 eV of the measured one in five, and 0.8 and 1.3 eV too wide in the two fluorides. So this gap may be too wide, and levels may lie nearer one edge or both than is given.", "The remaining notes are on the crystal's structure and ground state.", "The gap of a halide in r²SCAN is typically 25 to 35% too narrow, by our tests."], "caution": "Some of these results are doubtful; see the notes after them.", "structure": {"cell": {"a": 4.517}, "sites": [["Cs", "1a", 0, 0, 0], ["Ca", "1b", 0.5, 0.5, 0.5], ["F", "3c", 0, 0.5, 0.5]], "relaxed_in": "r²SCAN", "starting_structure": "a calculated one from the Materials Project"}, "values": {"host_band_gap_eV": 12.9, "stable_charges": [3, 2, 1, 0, -1], "further_charges_may_be_stable": true, "transition_levels": [{"charges": "+3/+2", "above_valence_band_eV": 4.69, "below_conduction_band_eV": 8.21}, {"charges": "+2/+1", "above_valence_band_eV": 4.95, "below_conduction_band_eV": 7.95}, {"charges": "+1/0", "above_valence_band_eV": 5.95, "below_conduction_band_eV": 6.95}, {"charges": "0/-1", "above_valence_band_eV": 7.7, "below_conduction_band_eV": 5.2}]}, "ground_state": {"method": "r²SCAN", "program": "our DFT code", "energy_above_hull_meV_per_atom": 0, "magnetic_order": "none"}, "notes_on_the_results": {"notes": ["Charges from +3 to −1 were calculated, in a supercell of 50 atoms whose images lie 10.1 Å apart. There, at one mean-value k-point, away from Γ, VASP relaxed 17 defect structures with PBEsol, and then, with r²SCAN, the best at each charge that the defect held. A relaxation stops, often at its first step in the second functional, once it is predicted to gain under 4 meV more in the first or 8 meV in the second, and that gain is counted. One that runs out of steps may have up to 50 meV left. The size correction (after Kumagai and Oba) uses a static permittivity of 8.1.", "VASP then ran DD-RSH-CAM on five of the defect's structures and on the perfect cell, with the atoms held. Those are the states that were stable in r²SCAN or might become so, and the hybrid hasn't tested any other charge. The valence-band top is the perfect cell's highest level, moved by r²SCAN's step from its k-point to the true top, and the gap of 12.9 eV is DD-RSH-CAM's by our DFT code. DD-RSH-CAM's share of exact exchange falls from 100% at short range to 44% at long range, which is the inverse of the crystal's electronic permittivity, and is half way between at 0.3 Å.", "As the Fermi level rises through the gap, the defect's charge goes from +3 to +2, then +1, then 0, then −1. (+3/+2) lies 4.69 eV above the valence-band top and 8.21 eV below the conduction-band bottom. (+2/+1) lies 4.95 eV above the valence-band top and 7.95 eV below the conduction-band bottom. (+1/0) lies 5.95 eV above the valence-band top and 6.95 eV below the conduction-band bottom. (0/−1) lies 7.70 eV above the valence-band top and 5.20 eV below the conduction-band bottom.", "Counting from the valence-band top, the study from r²SCAN's energies, in HSE06's gap of 9.2 eV, has (+3/+2) at 1.80 eV; (+2/+1) at 2.49 eV; (+1/0) at 3.25 eV; (0/−1) at 4.98 eV. That puts (+3/+2) 7.44 eV, (+2/+1) 6.75 eV, (+1/0) 5.99 eV and (0/−1) 4.25 eV below HSE06's conduction-band bottom.", "At a charge of −1, it has 2 Ca at 2.52 Å and 4 Cs at 3.28 Å, where F had 2 Ca at 2.26 Å and 4 Cs at 3.19 Å. At a charge of 0, with one unpaired electron and 90% of the atoms' spin on one S, it has 2 Ca at 2.60 Å and 4 Cs at 3.30 to 3.35 Å, where F had 2 Ca at 2.26 Å and 4 Cs at 3.19 Å. At a charge of +1, it has 1 F at 1.78 Å and 2 Cs at 3.35 Å, where F had 2 Ca at 2.26 Å and 4 Cs at 3.19 Å (of which 2 Cs are now 3.41 Å away and 2 Ca are now 2.66 to 2.70 Å away), and one F atom has moved 1.5 Å towards the defect's site. At a charge of +2, with one unpaired electron and 86% of the atoms' spin on one S, it has 2 F at 1.79 to 1.95 Å and 2 Cs at 3.31 Å, where F had 2 Ca at 2.26 Å and 4 Cs at 3.19 Å (of which 2 Cs are now 3.62 Å away and 2 Ca are now 2.69 to 2.87 Å away), and lies 0.3 Å off the site, and one F atom has moved 1.7 Å towards the defect's site. At a charge of +3, it has 3 F at 1.66 to 1.93 Å and 2 Cs at 3.00 to 3.22 Å, where F had 2 Ca at 2.26 Å and 4 Cs at 3.19 Å (of which 2 Cs are now 4.10 to 4.31 Å away and 2 Ca are now 2.68 to 3.57 Å away), and lies 1.2 Å off the site, and one F atom has moved 2.4 Å towards the defect's site.", "At a charge of +3, DD-RSH-CAM leaves a force of 2.0 eV/Å, net of any in the perfect cell, on an atom, so that state might gain up to some tenths of an eV by relaxing.", "No charge more positive than +3 was calculated, though it may reach one, so a level may be missing. Only the nearest neighbours are listed, so longer bonds may be left out."]}, "run_times": {"this_property": ["Our DFT code, r²SCAN DFPT permittivity and Born charges with their ground state (5 atoms, 5×5×5 k-mesh, further k-points of its own for the field's response): 6 s on 4 vCPUs (AMD EPYC).", "Our DFT code, RPA@r²SCAN dielectric matrix at one q-point with its ground state (5 atoms, 4 k-points, 827 empty bands, 150 eV screening cutoff): 9 s on 4 vCPUs (Intel Xeon).", "Our DFT code, DD-RSH-CAM single point (5 atoms, 54 k-points): 17 s on 16 vCPUs (Intel Xeon).", "Our DFT code, DD-RSH-CAM's screened stand-in single point with band energies (5 atoms, 54 k-points, bands at 1 k-point): 7 s on 16 vCPUs (Intel Xeon).", "Our DFT code, r²SCAN single point (5 atoms, 5×5×5 k-mesh): 4 s on 4 vCPUs (Intel Xeon).", "Our DFT code, HSE06 single point with band energies (5 atoms, 54 k-points, bands at 1 k-point): 6 s on 16 vCPUs (AMD EPYC).", "Our DFT code, r²SCAN single point with band energies (5 atoms, 256 k-points, bands at 4 k-points): 5 s on 4 vCPUs (Intel Xeon).", "Our DFT code, r²SCAN DFPT Γ-point phonons, permittivity and Born charges with their ground state (5 atoms, 5×5×5 k-mesh, further k-points of its own for the field's response): 15 s on 4 vCPUs (AMD EPYC).", "pydefect, finite-size charge corrections, 22 runs: 1 to 3 s each on 4 vCPUs, summing to 44 s.", "Its runs, timed or not, include those on the perfect crystal, and the semilocal search for the defect's structures."]}}